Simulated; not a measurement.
{"series": "The resistance of grain boundaries in HfN (rock salt): the misorientation of the (114) twin, on other planes through [1-10]", "what_changes": "the plane's inclination to (114). A member keeps its usual name, which may be another description of the same boundary.", "about": "These values are gathered from the members' own records, and the series may have further members that aren't given here. A pair of members is compared in the methods that have both. The methods disagree on it if two put it in opposite orders, each by more than any stated margin, and it's otherwise too close to tell if one is within that margin. Signs are counted likewise. A percentage is null where the mean size is within the margin. Agreement between methods doesn't show that they're right.", "quantities": [{"quantity": "the specific resistance at 300 K, in fΩ m²", "methods_and_checks": [{"for": ["Σ9 (114)[1-10] symmetric tilt boundary, at 0.0°"], "about": "Landauer transmission from plane-wave DFT, in r²SCAN, PBEsol and LDA, across one flat, ordered boundary that r²SCAN relaxed from potentials' proposals. The resistance leaves out the perfect crystals' ballistic one. We found no usable measurement of the resistance of a boundary or fault in such a compound. On elemental metals' clean boundaries this method missed its lab check, as in earlier studies, since real polycrystals resisted up to several times as much."}, {"for": ["Σ9 (111)/(-1-15)[1-10] asymmetric tilt boundary, at 35.3°"], "about": "Landauer transmission from plane-wave DFT, in r²SCAN, PBEsol and LAK (the meta-GGA of Lebeda, Aschebrock and Kümmel), across one flat, ordered boundary that r²SCAN relaxed from potentials' proposals. The resistance leaves out the perfect crystals' ballistic one. We found no usable measurement of the resistance of a boundary or fault in such a compound. On elemental metals' clean boundaries this method missed its lab check, as in earlier studies, since real polycrystals resisted up to several times as much."}], "members": [{"member": "Σ9 (114)[1-10] symmetric tilt boundary, at 0.0°", "note": "In PBEsol and LDA: the program warned of lost moment. In the transmission's longer slab r²SCAN leaves a force of 0.35 eV/Å on a relaxed atom.", "r²SCAN": 2.42, "PBEsol": 2.22, "LDA": 2.22}, {"member": "Σ9 (111)/(-1-15)[1-10] asymmetric tilt boundary, at 35.3°", "note": "Few or none of the search's random starts led straight to this form, so a lower one may well exist. In the transmission's longer slab r²SCAN leaves a force of 0.27 eV/Å on a relaxed atom.", "r²SCAN": 1.85, "PBEsol": 1.82, "LAK": 1.83}], "agreement": {"margin": 0.02, "all methods": {"on_each_member's_sign": {"agree": 2, "disagree": 0}, "on_each_pair's_order": {"agree": 1, "disagree": 0}}, "PBEsol against r²SCAN": {"on_each_member's_sign": {"agree": 2, "disagree": 0}, "on_each_pair's_order": {"agree": 1, "disagree": 0}, "mean_difference": -0.115, "mean_absolute_difference_as_percent_of_the_mean_size": 5.4, "mean_absolute_difference_in_changes_between_members_as_percent_of_their_mean_size": 29.8}}}]}